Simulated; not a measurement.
{"formula": "TcI2Cl2", "space_group": "Immm", "property": "altermagnetism and spin splitting", "method": {"name": "r²SCAN+rVV10", "program": "dft", "known_error": "Its classing of a given order agreed with a second analysis for all 137 antiferromagnets in our tests, so it is as sure as the calculated order and structure."}, "notes": ["The values leave out spin–orbit coupling.", "The remaining notes are on the crystal's structure and ground state.", "Without a U, the gap in r²SCAN+rVV10 of a compound with moments on an open d shell can be several times too narrow.", "r²SCAN+rVV10 can choose the wrong magnetic order, or give one to a crystal that really has none."], "values": {"is_altermagnet": false, "largest_spin_moment_within_a_sphere_μB": 1.66}, "structure": {"cell": {"a": 7.388, "b": 8.098, "c": 9.371}, "sites": [["Tc", "4e", 0.2144, 0, 0], ["I", "4i", 0, 0, 0.2311], ["I", "4j", 0.5, 0, 0.1923], ["Cl", "8n", 0.226, 0.2869, 0]], "relaxed_in": "r²SCAN+rVV10", "starting_structure": "a calculated one from the Alexandria database"}, "ground_state": {"method": "r²SCAN+rVV10", "program": "dft", "energy_above_hull_meV_per_atom": 11, "magnetic_order": "antiferromagnetic"}, "notes_on_the_results": {"notes": ["In the calculated order, spins are opposed in all of the Tc–Tc pairs at 3.17 Å and in all at 4.22 Å. The real crystal's pattern can be another.", "It isn't an altermagnet, since an inversion takes one spin's atoms to the other's, which makes the two spins' bands the same at every k-point. None of the orders that were searched is one."]}}